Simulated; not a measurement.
{"formula": "Cs2YbP2O7", "space_group": "Cm", "property": "refractive index and optical absorption", "method": {"name": "r²SCAN by independent particles, moved to HSE06's gap, without excitons, local fields, phonons or spin–orbit coupling", "program": "dft", "known_error": "We have no test on compounds of ytterbium, and in our tests on 54 other crystals with direct gaps over 1.2 eV, it missed the refractive index measured below the gap by 3% on average."}, "notes": ["The onsets share the error of HSE06's gap. In our tests on two compounds of divalent ytterbium, HSE06's gap without spin–orbit coupling was 0.3 and 0.85 eV narrower than the measured one.", "HSE06 puts ytterbium's filled 4f levels too high, so a gap that starts from them is too narrow, and far too narrow with the coupling.", "The remaining notes are on the crystal's structure and ground state.", "r²SCAN binds trivalent Yb too weakly, by about 0.6 eV for each Yb atom beyond its usual error, and divalent YbCl₂ by 0.4, in our tests against measurement.", "r²SCAN puts ytterbium's filled 4f states too high, so the real gap may be much wider than r²SCAN's.", "With spin–orbit coupling a gap in r²SCAN is usually too narrow, so it needn't be nearer the real one than the gap without."], "caution": "Some of these results are doubtful; see the notes after them.", "structure": {"cell": {"a": 10.35, "b": 5.976, "c": 7.416, "beta": 118.63}, "sites": [["Cs", "2a", 0, 0, 0], ["Cs", "2a", 0.4298, 0, 0.3237], ["Yb", "2a", 0.2114, 0, 0.6586], ["P", "2a", 0.6358, 0, 0.9126], ["P", "2a", 0.7861, 0, 0.3979], ["O", "2a", 0.4694, 0, 0.806], ["O", "2a", 0.6751, 0, 0.152], ["O", "2a", 0.944, 0, 0.4339], ["O", "4b", 0.2024, 0.2863, 0.8795], ["O", "4b", 0.2426, 0.2875, 0.4674]], "relaxed_in": "r²SCAN", "starting_structure": "a guess, made by putting other elements into another crystal's structure, and relaxing or resizing it with learned potentials"}, "values": {"refractive_index_at_long_wavelengths": 1.68, "electronic_permittivity": 2.81, "refractive_index_at_589_nm": 1.72, "refractive_index_at_589_nm_by_polarisation": {"perpendicular to the ab plane": 1.7, "along b": 1.72, "along a": 1.73}, "birefringence_at_long_wavelengths": 0.025, "birefringence_at_589_nm": 0.027, "abbe_number": null, "onset_of_direct_absorption_at_1_per_μm_eV": 2.49, "onset_above_band_gap_eV": 0.15, "onset_of_direct_absorption_at_10_per_μm_eV": 4.29, "direct_absorption_at_589_nm_per_μm": 0, "efficiency_of_an_ideal_solar_cell_0.5_μm_thick_by_direct_absorption_percent": 10.0}, "ground_state": {"method": "r²SCAN", "program": "dft", "energy_above_hull_meV_per_atom": 28, "magnetic_order": "none"}, "notes_on_the_results": {"notes": ["The shift to HSE06's gap, of 2.15 eV, is probably set by d or f levels. It would then be false for the other transitions, and this spectrum far from the real one.", "Every transition is moved up by 2.15 eV, which makes the least direct gap 2.34 eV, as in HSE06. That is also its band gap, to within 0.02 eV.", "The transition across r²SCAN's least direct gap, at Γ, is forbidden or nearly so: its Kane energy 2|p|²/m is under 0.01 eV. No transition at that point up to 3.0 eV higher has a mean Kane energy of 1 eV.", "The polarisations' onsets lie close together: their spread, from where one reaches 1 per μm to where all do, is 0.05 eV.", "Up to 9 eV, the mean ε₂, smoothed by 0.1 eV, has a peak of 0.76 at 3.9 eV.", "The mean index rises by 0.0513 from 656 to 486 nm, for an Abbe number of 14.0, which doesn't count, since the crystal absorbs at or near those wavelengths.", "Sunlight (AM1.5G) offers 8.4 mA/cm² above the band gap of 2.33 eV, of which a film 500 nm thick on a mirror, with no reflection at its front, absorbs 5.4. With only the radiative loss of a perfect absorber with that gap, a film's efficiency would be 10.0%. That is as uncertain as the absorption near the edge.", "The shift exceeds the gap that it corrects, so the strength of the absorption near the edge is uncertain. r²SCAN misplaces the f levels of Yb, so the transitions from or to them are unreliable.", "Spin–orbit coupling, which is left out, narrows the least direct gap by 0.61 eV, and may move the onsets by as much. The absorption at 589 nm could then be much stronger. A solar cell's efficiency could be far from this one.", "The remaining notes are on the crystal's structure and ground state.", "Another structure of this formula, one built by analogy with a form of Cs₂SrP₂O₇, in space group C2/c, lies 12 meV per atom below the crystal.", "Spin–orbit coupling takes the ground state's density of states at the Fermi level from 0.00 to 1.10 per eV per atom."]}, "run_times": {"this_property": ["HSE06 single point with band energies (12 atoms, 84 k-points, bands at 4 k-points): 1.9 min on 16 vCPUs (AMD EPYC).", "r²SCAN single point with independent-particle optics (12 atoms, 160 k-points, 80-point k-mesh for the optics, 94 bands, k·p interpolation between the k-points): 2.4 min on 4 vCPUs (Intel Xeon).", "r²SCAN single point with independent-particle optics (12 atoms, 160 k-points, 1 k-point for the optics, 20 empty bands): 1.7 min on 4 vCPUs (Intel Xeon).", "Together these used 46 vCPU-minutes."]}}